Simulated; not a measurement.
{"formula": "AsS2", "space_group": "P2_1", "property": "Raman spectrum", "method": {"name": "harmonic modes at Γ, from force constants by displacements in r²SCAN+rVV10, and Born charges and Raman tensors by perturbation theory in r²SCAN, with Placzek's formula for a powder's areas at 532 nm and 300 K, off resonance", "program": "Our DFT code, with our own scripts for the modes, their symmetries and their areas", "known_error": "In our tests on 40 insulators, half of 110 measured Raman lines were met within 1.4%, and nine in ten within 7%; the line of largest area was the one that is measured strongest in 8 of 10 crystals (whose spectra we took from memory), and no efficiency was set against a measured one."}, "notes": ["Strongest means of largest area. Widths aren't calculated, and a narrow line may stand taller.", "Polar modes are given at their transverse frequencies, with only the Raman area that is scattered near those. Their longitudinal and oblique waves scatter at other frequencies, and are left out of the lines, the total and the shares.", "Stability away from Γ wasn't calculated.", "The remaining notes are on the crystal's structure and ground state.", "The gap in r²SCAN+rVV10 is typically 20 to 30% too narrow, by our tests."], "caution": "Some of these results are doubtful; see the notes after them.", "structure": {"cell": {"a": 7.154, "b": 10.007, "c": 7.923, "beta": 106.17}, "sites": [["As", "2a", 0.0354, 0, 0.3759], ["As", "2a", 0.1107, 0.5092, 0.1562], ["As", "2a", 0.2676, 0.2839, 0.9375], ["As", "2a", 0.4055, 0.2906, 0.4684], ["S", "2a", 0.051, 0.2848, 0.6595], ["S", "2a", 0.0532, 0.2877, 0.1117], ["S", "2a", 0.237, 0.9742, 0.6591], ["S", "2a", 0.2692, 0.0007, 0.2194], ["S", "2a", 0.3186, 0.5055, 0.9783], ["S", "2a", 0.3191, 0.5065, 0.4359], ["S", "2a", 0.3616, 0.7884, 0.6858], ["S", "2a", 0.3956, 0.8155, 0.2457]], "relaxed_in": "r²SCAN+rVV10", "starting_structure": "a calculated one from the Materials Project"}, "values": {"lines_allowed_by_symmetry": 69, "strongest_line_cm-1": 298, "strongest_line_percent_of_area": 10, "strongest_line_efficiency_1e-9_per_cm_per_sr": 3600, "total_efficiency_1e-9_per_cm_per_sr": 36000, "lines": [{"frequency_cm-1": 30, "symmetry": "A", "area_percent_of_strongest": null, "kinetic_energy_and_motion": "As 53%, S 47%"}, {"frequency_cm-1": 69, "symmetry": "A", "area_percent_of_strongest": 63, "kinetic_energy_and_motion": "As 64%, S 36%"}, {"frequency_cm-1": 71, "symmetry": "A", "area_percent_of_strongest": 72, "kinetic_energy_and_motion": "As 70%, S 30%"}, {"frequency_cm-1": 148, "symmetry": "A", "area_percent_of_strongest": 52, "kinetic_energy_and_motion": "S 64%, As 36%"}, {"frequency_cm-1": 276, "symmetry": "A", "area_percent_of_strongest": 97, "kinetic_energy_and_motion": "S 78%, As 22%"}, {"frequency_cm-1": 298, "symmetry": "A", "area_percent_of_strongest": 100, "kinetic_energy_and_motion": "S 79%, As 21%"}, {"frequency_cm-1": 304, "symmetry": "A", "area_percent_of_strongest": 43, "kinetic_energy_and_motion": "S 74%, As 26%"}, {"frequency_cm-1": 361, "symmetry": "A", "area_percent_of_strongest": 90, "kinetic_energy_and_motion": "S 77%, As 23%"}, {"frequency_cm-1": 370, "symmetry": "A", "area_percent_of_strongest": 71, "kinetic_energy_and_motion": "S 78%, As 22%"}, {"frequency_cm-1": 493, "symmetry": "A", "area_percent_of_strongest": 21, "kinetic_energy_and_motion": "S 100%; stretches S–S"}], "other_lines_cm-1": [42, 67, 72, 73, 75, 77, 79, 81, 83, 84, 110, 112, 115, 117, 120, 121, 130, 132, 146, 151, 154, 155, 159, 169], "optical_modes_by_where_symmetry_allows_them": {"Raman and infrared": "35A + 34B"}, "mean_electronic_permittivity": 7.41}, "ground_state": {"method": "r²SCAN+rVV10", "program": "our DFT code", "energy_above_hull_meV_per_atom": 19, "magnetic_order": "none"}, "notes_on_the_results": {"notes": ["Of the 69 lines, 10 are described in full, and 35 of the highest aren't listed at all. What is described has about 61% of the area, and takes in the 8 strongest above 50 cm⁻¹.", "Its lines under 50 cm⁻¹ aren't counted among the strongest, in the shares or in the efficiencies. They lie close to the laser's own line, and their areas go nearly as the inverse square of an unsure frequency. As calculated, and in percent of the strongest line above 50 cm⁻¹, those areas are 7 at 30 and 3 at 42 cm⁻¹.", "The line at 276 cm⁻¹ is 97% as strong as the strongest, so a small error could make them change places.", "With a least direct gap of only 1.43 eV in r²SCAN+rVV10, the Raman strengths are rough, and in our test a gap of 1.2 eV gave ZnO the wrong strongest line. They grow fast as a gap narrows, so any error in the gap shows in them, and a laser of 2.33 eV that is near the real gap, or above it, gives other strengths, by resonance.", "The remaining notes are on the crystal's structure and ground state.", "Only estimates put some other structures of this formula higher, so one may still be lower. They rest partly on a stored DFT result in ABINIT's r²SCAN, shifted by a fit to the scale of our DFT code's r²SCAN+rVV10, and partly on a structure that a learned potential relaxed, and DFT didn't."]}, "run_times": {"this_property": ["Our DFT code, r²SCAN+rVV10 finite-difference Γ-point phonons with their ground state (24 atoms, 40 k-points): 32 min on 16 vCPUs (AMD EPYC).", "Our DFT code, r²SCAN DFPT permittivity and Born charges with their ground state (24 atoms, 40 k-points, 192-point k-mesh for the field's response in a reduced basis): 9.3 min on 16 vCPUs (AMD EPYC).", "Our DFT code, r²SCAN DFPT Raman tensors and χ⁽²⁾ with their ground state (24 atoms, 36 k-points, 384-point k-mesh for the field's response in a reduced basis): 43 min on 32 vCPUs (AMD EPYC).", "Together these used 34 vCPU-hours."]}}